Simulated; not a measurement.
{"formula": "VCo5Pt6", "space_group": "Immm", "property": "plasma frequency and Fermi velocity", "method": {"name": "r²SCAN", "program": "The DFT code and BoltzTraP2 26.3.1", "known_error": "In our tests on 28 metals, its plasma frequencies missed the measured ones by 13% in the median and were mostly too high, most of all in the magnets Fe and FeSn, at 1.7 and 2.6 times the measured."}, "notes": ["BoltzTraP2 interpolated the bands from 12423 irreducible k-points. The sums over the Fermi surface are at 300 K, without spin–orbit coupling. The plasma frequency is Drude's, unscreened. All electrons are taken to have one mean free path λ, which isn't calculated. Correlations that make electrons heavier are left out.", "These are the figures of the magnetic order that is given, and can change much with that order.", "The remaining notes are on the crystal's structure and ground state.", "r²SCAN puts the magnetic metals Cr, Fe and Co too low in energy beside many of their compounds, so one that has been made can seem unstable, most of all where that element is among its competing phases.", "r²SCAN can give a metal moments that are too large, or that the real one lacks, and can choose the wrong order."], "values": {"plasma_frequency_eV": 4.3, "rms_fermi_velocity_1e5_m_per_s": 4.54, "resistivity_times_mean_free_path_1e-16_ohm_m2": 15.0, "lowest_plasma_frequency_eV": 4.03, "highest_plasma_frequency_eV": 4.48, "resistivity_times_mean_free_path_along_best_axis_1e-16_ohm_m2": 13.3, "resistivity_times_mean_free_path_along_worst_axis_1e-16_ohm_m2": 18.1, "spin_polarisation_of_current_percent": 47}, "structure": {"cell": {"a": 3.793, "b": 7.49, "c": 11.426}, "sites": [["V", "2a", 0, 0, 0], ["Co", "2d", 0.5, 0, 0.5], ["Co", "4i", 0, 0, 0.3364], ["Co", "4j", 0.5, 0, 0.1666], ["Pt", "4h", 0, 0.2529, 0.5], ["Pt", "8l", 0, 0.2486, 0.1673]], "relaxed_in": "r²SCAN", "starting_structure": "a calculated one from the Alexandria database"}, "ground_state": {"method": "r²SCAN", "program": "dft", "energy_above_hull_meV_per_atom": 16, "magnetic_order": "ferrimagnetic"}, "notes_on_the_results": {"notes": ["The plasma frequency is 4.48 eV along a, 4.37 along b and 4.03 along c, with a root mean square of 4.30.", "The resistivity times λ is 13.3 × 10⁻¹⁶ Ω m² along a, 14.4 along b and 18.1 along c, with a harmonic mean of 15.0.", "The mean plasma frequency is 3.69 eV for the majority spin and 2.20 eV for the minority spin, which add in squares. In these sums the two spins have 0.14 and 0.32 states per eV and atom, with root-mean-square velocities of 6.98 and 2.80 × 10⁵ m/s. With one relaxation time, the current's spin polarisation is 47%, in favour of the majority spin."]}, "run_times": {"this_property": ["r²SCAN single point with band energies, 63 runs (12 atoms, 540 k-points, spin-polarised): from 30 s (bands at 326 k-points) to 2.3 min (bands at 320 k-points) on 16 vCPUs, summing to 76 min.", "BoltzTraP2, band interpolation and Boltzmann transport, 4 runs (12 atoms): from 14 s (17 bands, 78 irreducible k-points) to 27 s (20 bands, 1,513 irreducible k-points) on 4 vCPUs (AMD EPYC), summing to 77 s.", "BoltzTraP2, band interpolation and Boltzmann transport, 2 runs (12 atoms, 20 bands): 72 s (4,246 irreducible k-points) and 11 min (12,423 irreducible k-points) on 32 vCPUs (AMD EPYC).", "Together these used 27 vCPU-hours."]}}